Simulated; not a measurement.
{"formula": "TlCu2TaS4", "space_group": "Ama2", "property": "large polarons", "method": {"name": "r²SCAN, by Fröhlich's model and Feynman's solution of it, from the band masses, the Born charges and the vibrations at Γ", "program": "dft", "known_error": "In our tests on six simple semiconductors and halides, the electrons' coupling lay within 20% of the value that follows from measurements in five (listed by Devreese, arXiv:cond-mat/0004497) and was half of it in CuCl (whose measured phonon we took from memory), and holes, edges of d or f bands and compounds of Pb, Bi or Po weren't tested."}, "notes": ["The values leave out spin–orbit coupling.", "The remaining notes are on the crystal's structure and ground state.", "r²SCAN puts Cu's and Ag's filled d levels too high, so such a compound's gap is typically 0.6 to 1.1 eV too narrow, and can close.", "With spin–orbit coupling a gap in r²SCAN is usually too narrow, so it needn't be nearer the real one than the gap without."], "values": {"electron_frohlich_coupling": null, "electron_polaron_binding_meV": null, "electron_polaron_mass_m_e": null, "hole_frohlich_coupling": null, "hole_polaron_binding_meV": null, "hole_polaron_mass_m_e": null, "mean_longitudinal_polar_phonon_meV": null}, "structure": {"cell": {"a": 7.418, "b": 18.394, "c": 5.521}, "sites": [["Tl", "4b", 0.25, 0.1815, 0], ["Cu", "4a", 0, 0, 0.2263], ["Cu", "4b", 0.25, 0.394, 0.2082], ["Ta", "4b", 0.25, 0.3885, 0.7078], ["S", "4b", 0.25, 0.2909, 0.4538], ["S", "4b", 0.25, 0.493, 0.4713], ["S", "8c", 0, 0.394, 0.9524]], "relaxed_in": "r²SCAN", "starting_structure": "a calculated one from the Materials Project"}, "ground_state": {"method": "r²SCAN", "program": "dft", "energy_above_hull_meV_per_atom": 0, "magnetic_order": "none"}, "notes_on_the_results": {"notes": ["A vibration at Γ is too near zero to tell whether the crystal would distort. It lies at 19i cm⁻¹, and its kinetic energy is 60% Tl, 21% S and 12% Ta. The model can't be solved with that vibration. ε∞, which doesn't depend on the vibrations, is 6.00."]}, "run_times": {"this_property": ["r²SCAN DFPT Γ-point phonons, permittivity and Born charges with their ground state (16 atoms, 48 k-points, further k-points of its own for the field's response): 1.8 min on 16 vCPUs (Intel Xeon).", "r²SCAN DFPT Γ-point phonons with their ground state (16 atoms, 162 k-points): 3.7 min on 16 vCPUs (Intel Xeon).", "r²SCAN single point with band energies, 2 runs (16 atoms, 24 k-points): 21 s (bands at 56 k-points) and 41 s (bands at 105 k-points) on 16 vCPUs (Intel Xeon).", "r²SCAN single point with band energies, 4 runs (16 atoms, 24 k-points): from 21 s (bands at 1 k-point) to 44 s (bands at 15 k-points) on 4 vCPUs (Intel Xeon), summing to 2.5 min.", "Together these used 1.9 vCPU-hours."]}}